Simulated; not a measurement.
{"formula": "MgTe", "space_group": "P6_3/mmc", "property": "phonon spectrum", "method": {"name": "harmonic phonons by finite displacements in r²SCAN+rVV10", "program": "The DFT code for the forces and phonopy 4.13 for the interpolation, with our own scripts for the force constants and sums", "known_error": "In our tests of r²SCAN on insulators without moments, the highest optical frequency at Γ, without any longitudinal shift, was typically 1.3% from the measured one (91 crystals) and the entropy at 298 K 1.2% (62), with nine in ten within about 6 and 4%, but one soft polar mode was 30% too low."}, "notes": ["The force constants are from frozen waves at 8 distinct wavevectors, on a superlattice that is at least 13 Å across.", "The LO–TO splitting is from Born charges and ε∞ found by perturbation theory with r²SCAN.", "The sums over the modes are given whether or not the crystal survives to each temperature, and leave out anharmonicity and thermal expansion.", "An instability between the calculated wavevectors could be missed, as could a weak one to a uniform strain.", "The Debye temperature is that of a Debye spectrum with the same mean frequency, and can lie far from the usual one, which rests on the sound waves.", "The dispersion's lines are in the reciprocal axes of the conventional cell, and run from Γ up to the wave that doubles the primitive cell. A point with * is interpolated, which is least sure for the lowest branches, and can make a real mode imaginary. At ζ = 0 the longitudinal modes have their shift for that direction.", "The values leave out spin–orbit coupling.", "The remaining notes are on the crystal's structure and ground state.", "The gap in r²SCAN+rVV10 is typically 20 to 30% too narrow, by our tests.", "With spin–orbit coupling a gap in r²SCAN+rVV10 is usually too narrow, so it needn't be nearer the real one than the gap without."], "caution": "The crystal's structure or ground state is in some doubt; see the notes after the results.", "structure": {"cell": {"a": 4.191, "c": 6.839}, "sites": [["Mg", "2a", 0, 0, 0], ["Te", "2c", "1/3", "2/3", 0.25]], "relaxed_in": "r²SCAN+rVV10", "starting_structure": "a calculated one from the Open Quantum Materials Database"}, "values": {"has_imaginary_modes": false, "highest_frequency_cm-1": 311, "optical_frequencies_at_gamma_cm-1": [95, 95, 126, 147, 147, 160, 183, 183, 311], "frequencies_at_zone_boundary_cm-1": {"A": [53, 53, 53, 53, 95, 95, 173, 173, 173, 173, 283, 283], "M": [63, 73, 81, 86, 98, 128, 153, 167, 175, 178, 208, 280], "L": [79, 79, 81, 81, 113, 113, 168, 168, 193, 193, 220, 220]}, "dispersion_cm-1": {"(ζ, 0, 0)": {"ζ = 0": [0, 0, 0, 95, 95, 126, 147, 147, 160, 183, 269, 311], "ζ = 1/8*": [23, 24, 47, 95, 101, 115, 150, 157, 159, 181, 266, 294], "ζ = 1/4": [44, 46, 88, 93, 101, 110, 156, 157, 168, 178, 240, 280], "ζ = 3/8*": [58, 64, 85, 91, 104, 117, 154, 164, 174, 178, 214, 279], "ζ = 1/2": [63, 73, 81, 86, 98, 128, 153, 167, 175, 178, 208, 280]}, "(ζ, ζ, 0)": {"ζ = 0": [0, 0, 0, 95, 95, 126, 147, 147, 160, 183, 269, 311], "ζ = 1/6*": [53, 60, 93, 97, 99, 104, 155, 160, 170, 180, 249, 255], "ζ = 1/4": [75, 84, 88, 94, 113, 118, 151, 166, 173, 184, 227, 227], "ζ = 1/3*": [84, 85, 85, 117, 117, 124, 149, 170, 170, 195, 195, 217], "ζ = 1/2": [63, 73, 81, 86, 98, 128, 153, 167, 175, 178, 208, 280]}, "(0, 0, ζ)": {"ζ = 0": [0, 0, 0, 95, 95, 126, 147, 147, 183, 183, 257, 311], "ζ = 1/8*": [13, 13, 28, 90, 90, 124, 150, 150, 182, 182, 259, 309], "ζ = 1/4*": [26, 26, 54, 80, 80, 119, 158, 158, 180, 180, 264, 303], "ζ = 3/8*": [40, 40, 67, 67, 76, 109, 166, 166, 177, 177, 273, 294], "ζ = 1/2": [53, 53, 53, 53, 95, 95, 173, 173, 173, 173, 283, 283]}}, "density_of_states": {"bin_width_cm-1": 20, "percent_of_modes": [0, 1, 4, 13, 16, 14, 1, 4, 22, 7, 6, 4, 3, 3, 1, 0]}, "mean_frequency_cm-1": 140, "mean_frequency_by_element_cm-1": {"Mg": 183, "Te": 98}, "debye_temperature_of_the_mean_frequency_K": 269, "widest_gap_cm-1": 19, "branch_groups": [{"branches": 6, "range_cm-1": [0, 128], "kinetic_energy_percent": {"Te": 89, "Mg": 11}}, {"branches": 6, "range_cm-1": [147, 311], "kinetic_energy_percent": {"Mg": 89, "Te": 11}}], "zero_point_energy_meV_per_atom": 26.1, "vibrational_free_energy_meV_per_atom": {"50 K": 25, "100 K": 20, "200 K": -2, "298 K": -37, "600 K": -185, "1000 K": -441}, "vibrational_entropy_J_per_K_mol_atoms": {"50 K": 4.9, "100 K": 14.3, "200 K": 28.6, "298 K": 37.9, "600 K": 54.9, "1000 K": 67.6}, "isochoric_heat_capacity_J_per_K_mol_atoms": {"50 K": 9.3, "100 K": 17.7, "200 K": 22.7, "298 K": 23.9, "600 K": 24.7, "1000 K": 24.8}, "isochoric_specific_heat_at_298_K_J_per_g_K": 0.314, "mean_on_site_force_constant_N_per_m": {"Mg": 51, "Te": 82}, "rms_displacement_along_one_axis_at_298_K_Å": {"Mg": 0.123, "Te": 0.098}, "rms_displacement_along_one_axis_at_0_K_Å": {"Mg": 0.065, "Te": 0.04}, "rms_displacement_by_axis_at_298_K_Å": {"Mg": {"c": 0.114, "perpendicular to c": 0.127}, "Te": {"c": 0.103, "perpendicular to c": 0.096}}}, "measured": ["Measured on MgTe (phase not stated): standard entropy 74.5 J/(mol K), or 37.2 J/(K·mol of atoms) (298 K).", "Measured on MgTe (phase not stated): standard entropy 74.5 J/(mol K) (298 K)."], "ground_state": {"method": "r²SCAN+rVV10", "program": "dft", "energy_above_hull_meV_per_atom": 23, "magnetic_order": "none"}, "notes_on_the_results": {"notes": ["The optical frequencies at Γ are without the shift of the longitudinal modes, which takes none above the highest.", "The zone's boundary is listed only where a wave doubles the cell. The softest mode there has 84% of its kinetic energy on Te and 16% on Mg, and moves the atoms mostly perpendicular to c.", "The remaining notes are on the crystal's structure and ground state.", "The crystal lies 23 meV per atom above another structure of this formula, a measured one (COD 1538744) in space group P6_3mc."]}, "run_times": {"this_property": ["r²SCAN+rVV10 single point, 5 runs (4 atoms, 384 k-points): 5 to 19 s each on 4 vCPUs (AMD EPYC), summing to 76 s.", "r²SCAN+rVV10 single point, 14 runs: from 10 s (8 atoms, 192 k-points) to 23 s (16 atoms, 96 k-points) on 16 vCPUs (AMD EPYC), summing to 3.4 min.", "r²SCAN DFPT permittivity and Born charges with their ground state (4 atoms, 196 k-points, 600-point k-mesh for the density and further k-points of its own for the field's response): 27 s on 4 vCPUs (AMD EPYC).", "phonopy, phonon spectrum and thermal properties from given force constants (4 atoms): 2 s on 4 vCPUs (Intel Xeon).", "phonopy, phonon density of states from given force constants (4 atoms): 2 s on 4 vCPUs (AMD EPYC).", "phonopy, phonon dispersion from given force constants (4 atoms): 1 s on 4 vCPUs (AMD EPYC).", "Together these used 61 vCPU-minutes."]}}